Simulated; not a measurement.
{"formula": "Hg2CdO2(SeO4)", "space_group": "P-1", "property": "dielectric response", "method": {"name": "r²SCAN perturbation theory, at 0 K", "program": "dft", "known_error": "In our tests against measurements, in r²SCAN, electronic permittivities of main-group and closed-shell compounds were typically 4% too high (65 crystals), and static ones under 20 were 4% off (85, mostly measured at room temperature)."}, "notes": ["The indices and the reflectance, at normal incidence, hold well below the gap and above the vibrations, and the polarisability is by Clausius and Mossotti's relation. A single permittivity is a mean over directions, and the single index and the reflectance follow from the mean electronic permittivity. The principal indices are listed lowest first, and the birefringence is their spread.", "Tensors have x along a and y in the plane of a and b, and a Born tensor is that of the atom at its site's listed position, with a row for each direction of the field. An element's sites are numbered in the structure's order.", "The listed frequencies are harmonic, at Γ and transverse, with each degenerate set given once. Stability away from Γ wasn't calculated.", "The values leave out spin–orbit coupling.", "The remaining notes are on the crystal's structure and ground state.", "The gap of an oxide of Zn, Cd, In or tetravalent Sn in r²SCAN is often half the real one."], "caution": "Some of these results are doubtful; see the notes after them.", "structure": {"cell": {"a": 6.917, "b": 7.197, "c": 7.535, "alpha": 74.8, "beta": 68.01, "gamma": 64.23}, "sites": [["Hg", "2i", 0.1555, 0.3569, 0.2951], ["Hg", "2i", 0.3421, 0.6407, 0.7048], ["Cd", "2i", 0.3336, 0.1364, 0.7119], ["Se", "2i", 0.2026, 0.8683, 0.185], ["O", "2i", 0.0595, 0.0735, 0.6707], ["O", "2i", 0.1505, 0.4784, 0.7403], ["O", "2i", 0.2249, 0.081, 0.0437], ["O", "2i", 0.2746, 0.6776, 0.0651], ["O", "2i", 0.3644, 0.793, 0.3261], ["O", "2i", 0.4493, 0.1989, 0.3628]], "relaxed_in": "r²SCAN", "starting_structure": "a measured one from the Crystallography Open Database"}, "values": {"static_permittivity": 9.09, "electronic_permittivity": 3.93, "ionic_permittivity": 5.17, "refractive_index": 1.98, "principal_refractive_indices": [1.857, 1.949, 2.127], "birefringence": 0.27, "reflectance_below_the_gap": 0.108, "electronic_polarisability_Å3_per_formula_unit": 18.3, "static_permittivity_tensor": [[9.26, -1.08, -0.17], [-1.08, 10.1, -0.4], [-0.17, -0.4, 7.9]], "electronic_permittivity_tensor": [[4.52, -0.01, 0.05], [-0.01, 3.79, -0.06], [0.05, -0.06, 3.46]], "born_charges_e": [{"site": "Hg1", "mean": 1.84, "tensor": [[2.82, -0.86, 0.32], [-0.42, 1.57, -0.24], [0.14, -0.23, 1.14]]}, {"site": "Hg2", "mean": 2.05, "tensor": [[2.76, 0.81, -0.16], [0.43, 1.7, 0.01], [0.02, -0.02, 1.7]]}, {"site": "Cd", "mean": 2.57, "tensor": [[2.49, 0.06, -0.09], [-0.07, 2.73, -0.2], [-0.04, -0.1, 2.51]]}, {"site": "Se", "mean": 3.6, "tensor": [[4.04, -0.15, 0.07], [-0.02, 3.63, -0.01], [0.09, -0.03, 3.13]]}, {"site": "O1", "mean": -1.71, "tensor": [[-2.32, 0.3, 0.64], [0.28, -1.4, -0.07], [0.56, -0.14, -1.42]]}, {"site": "O2", "mean": -1.61, "tensor": [[-2.47, 0.09, -0.05], [0.01, -1.6, 0.02], [-0.08, 0.08, -0.76]]}, {"site": "O3", "mean": -1.63, "tensor": [[-1.17, -0.29, 0.09], [-0.35, -1.81, 0.45], [0.13, 0.48, -1.92]]}, {"site": "O4", "mean": -1.56, "tensor": [[-1.21, -0.39, -0.12], [-0.31, -1.89, -0.31], [-0.18, -0.37, -1.56]]}, {"site": "O5", "mean": -1.78, "tensor": [[-2.45, 0.32, -0.7], [0.25, -1.36, 0.23], [-0.72, 0.23, -1.52]]}, {"site": "O6", "mean": -1.78, "tensor": [[-2.48, 0.11, -0.01], [0.2, -1.56, 0.12], [0.09, 0.1, -1.29]]}], "infrared_active_frequencies_cm-1": [56, 66, 72, 79, 89, 100, 104, 111, 119, 152, 163, 188, 253, 293, 308, 363, 375, 410, 419, 432, 534, 572, 631, 828, 834, 848, 874], "permittivity_that_each_adds": [0.23, 0.03, 0.72, 0.63, 0.41, 0.3, 0.29, 0.13, 0.57, 0.16, 0.15, 0.1, 0.11, 0.24, 0.0, 0.11, 0.04, 0.13, 0.13, 0.01, 0.11, 0.05, 0.22, 0.08, 0.04, 0.09, 0.07], "other_optical_frequencies_cm-1": [27, 44, 47, 62, 69, 79, 86, 95, 97, 104, 115, 128, 142, 165, 194, 250, 295, 306, 354, 381, 414, 430, 463, 538, 575, 631, 823, 835, 839, 883], "highest_polar_longitudinal_frequency_cm-1": 901}, "ground_state": {"method": "r²SCAN", "program": "dft", "energy_above_hull_meV_per_atom": 0, "magnetic_order": "none"}, "notes_on_the_results": {"notes": ["The k-mesh may be coarse for the vibrations. It wasn't refined further, since a small error in their forces would change the static permittivity by under 4%.", "Of the 5.17 that the ions add to the mean permittivity, 0.72 comes from the vibration at 72 cm⁻¹ (kinetic energy 38% O, 25% Hg, 19% Cd and 18% Se), 0.63 from that at 79 cm⁻¹ (31% Cd, 27% O, 22% Hg and 20% Se) and 0.57 from that at 119 cm⁻¹ (55% O, 24% Se and 14% Cd). The lowest vibration that adds 0.1 or more is at 56 cm⁻¹ (56% Hg, 19% Cd, 14% O and 11% Se), and adds 0.23. The polar vibrations' mean frequency, weighted by what each adds and taken over inverse squares, is 101 cm⁻¹.", "The lowest optical vibration's kinetic energy is 89% Hg, and the highest one's 80% O and 20% Se.", "The structure's symmetry forbids piezoelectricity."]}, "run_times": {"this_property": ["r²SCAN DFPT Γ-point phonons, permittivity and Born charges with their ground state (20 atoms, 60 k-points, further k-points of its own for the field's response): 2.5 min on 16 vCPUs (AMD EPYC)."]}}